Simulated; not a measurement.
{"formula": "MoO3", "space_group": "Cmcm", "property": "Raman spectrum", "method": {"name": "harmonic modes at Γ, from force constants by displacements in r²SCAN+rVV10, and Born charges and Raman tensors by perturbation theory in r²SCAN, with Placzek's formula for a powder's areas at 532 nm and 300 K, off resonance", "program": "The DFT code, with our own scripts for the modes, their symmetries and their areas", "known_error": "In our tests on 40 insulators, half of 110 measured Raman lines were met within 1.4%, and nine in ten within 7%; none of those crystals had an imaginary mode at Γ."}, "notes": ["Strongest means of largest area. Widths aren't calculated, and a narrow line may stand taller.", "A mode whose frequency is imaginary or zero has no Raman strength.", "Only a few kinds of bond are examined in naming a mode's motion, so it may also stretch others.", "A negative frequency is an imaginary one."], "caution": "Some of these results are doubtful; see the notes after them.", "structure": {"cell": {"a": 3.744, "b": 14.083, "c": 3.725}, "sites": [["Mo", "4c", 0, 0.1058, 0.25], ["O", "4c", 0, 0.2239, 0.25], ["O", "4c", 0, 0.5847, 0.25], ["O", "4c", 0, 0.931, 0.25]], "relaxed_in": "r²SCAN+rVV10", "starting_structure": "a calculated one from the Materials Project"}, "values": {"lines_allowed_by_symmetry": 12, "strongest_line_cm-1": null, "strongest_line_percent_of_area": null, "strongest_line_efficiency_1e-9_per_cm_per_sr": null, "total_efficiency_1e-9_per_cm_per_sr": null, "lines": [{"frequency_cm-1": -244, "symmetry": "B1g", "area_percent_of_strongest": null, "kinetic_energy_and_motion": "Mo 55%, O 45%; stretches Mo–O"}, {"frequency_cm-1": -126, "symmetry": "B3g", "area_percent_of_strongest": null, "kinetic_energy_and_motion": "Mo 54%, O 46%"}, {"frequency_cm-1": 131, "symmetry": "B1g", "area_percent_of_strongest": null, "kinetic_energy_and_motion": "O 56%, Mo 44%"}, {"frequency_cm-1": 138, "symmetry": "Ag", "area_percent_of_strongest": null, "kinetic_energy_and_motion": "Mo 72%, O 28%"}, {"frequency_cm-1": 142, "symmetry": "B3g", "area_percent_of_strongest": null, "kinetic_energy_and_motion": "O 58%, Mo 42%"}, {"frequency_cm-1": 292, "symmetry": "B3g", "area_percent_of_strongest": null, "kinetic_energy_and_motion": "O 97%"}, {"frequency_cm-1": 297, "symmetry": "Ag", "area_percent_of_strongest": null, "kinetic_energy_and_motion": "O 99%"}, {"frequency_cm-1": 320, "symmetry": "B1g", "area_percent_of_strongest": null, "kinetic_energy_and_motion": "O 99%"}, {"frequency_cm-1": 456, "symmetry": "Ag", "area_percent_of_strongest": null, "kinetic_energy_and_motion": "O 89%"}, {"frequency_cm-1": 513, "symmetry": "B1g", "area_percent_of_strongest": null, "kinetic_energy_and_motion": "O 100%; stretches Mo–O"}, {"frequency_cm-1": 607, "symmetry": "B3g", "area_percent_of_strongest": null, "kinetic_energy_and_motion": "O 100%; stretches Mo–O"}, {"frequency_cm-1": 1059, "symmetry": "Ag", "area_percent_of_strongest": null, "kinetic_energy_and_motion": "O 85%, Mo 15%; stretches Mo–O"}], "optical_modes_by_where_symmetry_allows_them": {"Raman": "4Ag + 4B1g + 4B3g", "infrared": "3B1u + 3B2u + 3B3u"}, "mean_electronic_permittivity": 7.31}, "measured": ["Measured on MoO3 (Pnma): electronic permittivity 5.31.", "Measured on MoO3 (Pnma): electronic permittivity 5.7."], "ground_state": {"method": "r²SCAN+rVV10", "program": "dft", "energy_above_hull_meV_per_atom": 47, "magnetic_order": "none"}, "notes_on_the_results": {"notes": ["By the unsettled areas, the line of largest area above 50 cm⁻¹, at 456 cm⁻¹ and of symmetry Ag, has an efficiency of 1722 × 10⁻⁹ per cm and steradian, and 30% of the area of all the lines above 50 cm⁻¹. Together, they have 5800 × 10⁻⁹ per cm and steradian.", "The line at 297 cm⁻¹ is 65% as strong as the strongest, so the calculation's error could make them change places.", "No strongest line or area counts as a value, since the structure is unstable as calculated.", "In the vibration at 456 cm⁻¹, with the largest move of an atom taken as 0.1 Å, the first-order changes of length include +0.01 to +0.03 Å for Mo–O (1.66 to 1.93 Å long, and changing most at 1.93).", "With a least direct gap of only 1.22 eV in r²SCAN+rVV10, the Raman strengths are rough, and in our test a gap of 1.2 eV gave ZnO the wrong strongest line. They grow fast as a gap narrows, so any error in the gap shows in them, and a laser of 2.33 eV that is near the real gap, or above it, gives other strengths, by resonance.", "An imaginary frequency means that in r²SCAN+rVV10 the crystal would distort along that vibration. Moving the atoms along the vibration at 292i cm⁻¹ would lower the space group to Ama2.", "An imaginary mode, B3u at 292i cm⁻¹, isn't Raman-active, and so isn't among the lines.", "Its harmonic spectrum, by frozen waves, has a mode of 289i cm⁻¹ at Γ, so the crystal may distort at 0 K, and all of this is for the undistorted structure.", "The remaining notes are on the crystal's structure and ground state.", "The crystal lies 47 meV per atom above another structure of this formula, in space group P2_1/c.", "In r²SCAN+rVV10, a gap as narrow as this crystal's is often half the real one, or less."]}, "run_times": {"this_property": ["r²SCAN+rVV10 finite-difference Γ-point phonons with their ground state (8 atoms, 280 k-points): 37 s on 16 vCPUs (AMD EPYC).", "r²SCAN DFPT permittivity and Born charges with their ground state (8 atoms, 280 k-points, 1,620-point k-mesh for the density and further k-points of its own for the field's response): 44 s on 16 vCPUs (AMD EPYC).", "r²SCAN DFPT Raman tensors and χ⁽²⁾ with their ground state (8 atoms, 6×6×6 k-mesh, 14×14×14 k-mesh for the density and further k-points of its own for the field's response): 4.2 min on 16 vCPUs (AMD EPYC).", "Together these used 89 vCPU-minutes."]}}